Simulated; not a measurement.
{"formula": "MgAl2C2", "space_group": "P-3m1", "property": "point defect", "of": {"defect": "Mg on Al's site"}, "method": {"name": "r²SCAN supercell at one k-point, searched from several starting structures in PBEsol, corrected for its size, and set against HSE06's band edges", "program": "VASP 6.6.1, with our DFT code for the band edges and the permittivity, and pydefect 0.10.1 for the correction", "known_error": "This sort of defect wasn't checked systematically, but donors' levels deeper than 0.1 eV were 0.4 eV from measured ones on average, and anion vacancies' 0.6 eV, and localised holes were up to 0.8 eV too deep; formation energies were 0.5 eV off for Schottky and Frenkel pairs, nearly all in halides, and a like calculation of neutral oxygen vacancies was 0.8 eV off."}, "notes": ["Charges from +1 to −1 were calculated, in a supercell of 90 atoms whose images lie 10.1 Å apart. There, at one mean-value k-point, away from Γ, VASP relaxed eight defect structures with PBEsol, and then, with r²SCAN, the best at each charge that the defect held. A relaxation stops, often at its first step in the second functional, once it is predicted to gain under 4 meV more in the first or 8 meV in the second, and that gain is counted. One that runs out of steps may have up to 50 meV left. The size correction (after Kumagai and Oba) uses a static permittivity of 15 to 30 by axis.", "Aligned by the mean electrostatic potential, HSE06's valence-band top lies 0.42 eV below r²SCAN's, and its conduction-band bottom 0.04 eV below r²SCAN's, whose gap is 2.12 eV with the supercell's settings. Unless it is said below, a deep level stays put while those edges move, so its depth changes by that edge's shift.", "The remaining notes are on the crystal's structure and ground state.", "The gap in r²SCAN is typically 20 to 30% too narrow, by our tests."], "caution": "Some of these results are doubtful; see the notes after them.", "structure": {"cell": {"a": 3.373, "c": 5.785}, "sites": [["Mg", "1a", 0, 0, 0], ["Al", "2d", "1/3", "2/3", 0.3506], ["C", "2d", "1/3", "2/3", 0.7296]], "relaxed_in": "r²SCAN", "starting_structure": "a measured one from the Crystallography Open Database"}, "values": {"host_band_gap_eV": 2.49, "stable_charges": [0, -1], "further_charges_may_be_stable": true, "transition_levels": [{"charges": "0/-1", "above_valence_band_eV": 0.24, "below_conduction_band_eV": 2.25}], "formation_energy_with_fermi_level_at_valence_band_top_eV": {"0": 1.93, "-1": 2.17}, "formation_energy_with_fermi_level_in_mid_gap_eV": 0.93, "growth_for_these_energies": {"favours_the_defect": "most", "chemical_potentials_from_elements_at_0_K_eV": {"Mg": 0.0, "Al": -0.47}, "in_equilibrium_with": ["elemental C", "elemental Mg"]}, "opposite_growth": {"chemical_potentials_from_elements_at_0_K_eV": {"Mg": 0.0, "Al": -0.12}, "in_equilibrium_with": ["elemental Mg", "solid Al₄C₃ from the Materials Project"], "adds_to_formation_energy_eV": 0.35}, "unpaired_electrons": {"0": 1, "-1": 0}}, "ground_state": {"method": "r²SCAN", "program": "our DFT code", "energy_above_hull_meV_per_atom": 0, "magnetic_order": "none"}, "notes_on_the_results": {"notes": ["At the level (0/−1) the hole is localised on and around one C (one with 3 Al and 4 Mg neighbours), though it is at the point of spreading. Its energy is taken from the orbital that it empties, in the distorted cell with that orbital filled, since r²SCAN would spread it out, and moves with the valence-band top from r²SCAN to HSE06. In our tests holes that spread this far over their neighbours came out 0.2 to 0.3 eV too deep in a cell of the usual size. So this acceptor may really be shallow. It isn't known whether the defect can turn positive, since no starting structure put a second hole into the first one's distortion.", "At a charge of −1, it has 4 C at 2.10 to 2.33 Å, where Al had 4 C at 2.00 to 2.19 Å. At a charge of 0 the defect has the localised hole. 24% of its orbital is on one C, with 36% in all on four more C nearby. The first C's 3 bonds to Al, of 1.97 to 2.22 Å, lengthen by 0.01 Å, and its 4 bonds to Mg, of 2.10 to 2.49 Å, lengthen by between 0.01 and 0.07 Å.", "The following capture's numbers are only for information, and aren't settled, since the carrier is loosely trapped, and in GaN such a one's emission came out 0.8 eV too low. At a charge of 0 the defect can capture an electron from the conduction-band bottom, which frees 2.25 eV. The atoms then move, by 0.7 amu^½ Å in mass-weighted distance, and give 0.29 eV to phonons, so the emission peaks at 1.96 eV. Of that relaxation, 0.16 eV is the correction for the cell's size, mostly for the ions' polarisation beyond it. The motion and its forces are only those within the cell. By the forces that set off that motion, the phonons' mean energy is 62 meV, and so the Huang–Rhys factor is 4.7. That makes the band 0.32 eV wide at half its height in the cold, and 0.35 eV at 300 K. The two states' parabolas cross 3.3 eV up, which is the classical barrier to capture without light. Any error in HSE06's gap passes into these energies.", "With the Fermi level less than 0.32 eV below the conduction-band bottom its energy is below zero, so it would form until it had pushed the Fermi level back.", "Only the nearest neighbours are listed, so longer bonds may be left out. HSE06 often makes so wide a gap too narrow, by a few tenths of an eV or, in the widest, by over 2 eV, so levels may lie further from one edge or both than is given, and one just inside the true gap may be missed. The edges' error also passes into the formation energies of charged states, and of those with a shallow or localised carrier."]}, "run_times": {"this_property": ["Our DFT code, r²SCAN single point (5 atoms, 196 k-points): 5 s on 4 vCPUs (AMD EPYC).", "Our DFT code, HSE06 single point with band energies (5 atoms, 196 k-points, bands at 3 k-points): 16 s on 16 vCPUs (AMD EPYC).", "Our DFT code, r²SCAN single point with band energies (5 atoms, 375 k-points, bands at 4 k-points): 3 s on 4 vCPUs (Intel Xeon 6975P-C).", "Our DFT code, r²SCAN DFPT Γ-point phonons, permittivity and Born charges with their ground state (5 atoms, 196 k-points, further k-points of its own for the field's response): 10 s on 4 vCPUs (AMD EPYC 9R45).", "pydefect, finite-size charge corrections, 11 runs: 2 to 3 s each on 4 vCPUs, summing to 25 s.", "Its runs, timed or not, include those on the perfect crystal, and any on an element, but not those behind its hull of competing phases."]}}